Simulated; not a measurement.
{"formula": "CaBiO2F", "space_group": "P2_1/m", "property": "band gap under pressure", "method": {"name": "r²SCAN, from cells of slightly less and more volume with the shape and atoms relaxed, at 0 K", "program": "dft", "known_error": "In our tests of r²SCAN on nine mostly stiff crystals without moments, the gap's dE/d ln V was on average 1.0 eV from the measured one and its dE/dP 7 meV per GPa, though a soft crystal's error per GPa can be many times that."}, "notes": ["The slopes leave out spin–orbit coupling, which can change them.", "The remaining notes are on the crystal's structure and ground state.", "With spin–orbit coupling a gap in r²SCAN is usually too narrow, so it needn't be nearer the real one than the gap without."], "caution": "Some of these results are doubtful; see the notes after them.", "values": {"gap_slope_with_pressure_meV_per_GPa": -68.9, "gap_slope_with_log_volume_eV": 2.83, "least_direct_gap_slope_with_log_volume_eV": -0.44, "hydrostatic_bulk_modulus_GPa": 41.1}, "structure": {"cell": {"a": 6.124, "b": 3.955, "c": 7.905, "beta": 118.42}, "sites": [["Ca", "2e", 0.2131, 0.25, 0.4583], ["Bi", "2e", 0.2148, 0.25, 0.9563], ["O", "2e", 0.9637, 0.25, 0.0864], ["O", "2e", 1.0362, 0.25, 0.6611], ["F", "2e", 0.5271, 0.25, 0.3781]], "relaxed_in": "r²SCAN", "starting_structure": "a calculated one from the Open Quantum Materials Database"}, "ground_state": {"method": "r²SCAN", "program": "dft", "energy_above_hull_meV_per_atom": 51, "band_gap_eV": 2.97, "band_gap_with_spin_orbit_eV": 2.84, "magnetic_order": "none"}, "notes_on_the_results": {"notes": ["With 2% less and more volume (steps of 0.02 in ln V), and the shape and atoms relaxed, the pressure changes by +0.87 and −0.77 GPa, which is a bulk modulus of 41.1 GPa. Each 1% of volume changes a by 0.24%, b by 0.16% and c by 0.05%, and the angles too.", "The r²SCAN gap changes by −56 meV when squeezed and by +58 meV when stretched, so dE/d ln V is 2.83 eV and dE/dP is −68.9 meV per GPa.", "The least direct gap changes by +12 meV when squeezed and by −6 meV when stretched, so its dE/d ln V is −0.44 eV and its dE/dP is 10.6 meV per GPa. The two sides differ, so that slope is rough.", "A slope of under 1 eV in the volume is within the method's error, so even its sign is unsure.", "The remaining notes are on the crystal's structure and ground state.", "Without spin–orbit coupling, a wide gap in r²SCAN of an oxide of Bi is typically within about 10% of the measured edge of absorption."]}, "run_times": {"this_property": ["r²SCAN relaxation in a fixed cell, 9 runs (10 atoms, 240 k-points): from 8 s (5 steps) to 18 s (6 steps) on 16 vCPUs (AMD EPYC), summing to 2.0 min.", "r²SCAN single point with band energies, 3 runs (10 atoms): from 13 s (60 k-points, bands at 63 k-points) to 13 s (48 k-points, bands at 64 k-points) on 4 vCPUs (AMD EPYC), summing to 39 s.", "Together these used 34 vCPU-minutes."]}}